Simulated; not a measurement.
{"formula": "VCuSb", "space_group": "P4/nmm", "property": "electric field gradients and quadrupole couplings", "method": {"name": "r²SCAN", "program": "dft", "known_error": "In our tests on 74 crystals, none a known magnet or with a U, 83 quadrupole couplings lay typically 10% from the measured ones, but small ones can be far off, and in four salts with nearly degenerate d orbitals Fe's Mössbauer splittings were mostly 1.6 to 3 times too large."}, "notes": ["The gradients are for atoms at rest. Vzz is the tensor's principal value of largest size. A coupling is the size of eQVzz/h, for the isotope's tabulated quadrupole moment Q (Stone, IAEA, INDC(NDS)-0833, 2021).", "Spin–orbit coupling is left out, which can move the gradients at and beside Sb. In our tests it moved some heavy elements' by next to nothing, and Bi's in Bi₂Se₃ by over half.", "The gradients are those of the magnetic state, whose order, uneven filling of the orbitals or slight distortion can give a site a gradient or an asymmetry that the structure's symmetry forbids. Where it makes a site's atoms differ, the largest is given. An NQR line leaves out the hyperfine field of that order, which would split it."], "caution": "Some of these results are doubtful; see the notes after them.", "structure": {"origin_choice": 2, "cell": {"a": 3.907, "c": 6.559}, "sites": [["V", "2a", 0.75, 0.25, 0], ["Cu", "2c", 0.25, 0.25, 0.2824], ["Sb", "2c", 0.25, 0.25, 0.6936]], "relaxed_in": "r²SCAN", "starting_structure": "a calculated one from the Alexandria database"}, "values": {"sites": {"V": {"Vzz_1e21_V_per_m2": 0.29, "asymmetry": 0.0, "isotope": "51V", "quadrupole_coupling_size_MHz": 0.367, "highest_NQR_line_MHz": 0.079}, "Cu": {"Vzz_1e21_V_per_m2": -0.87, "asymmetry": 0.0, "Vzz_axis": "along c (towards a neighbouring Sb)", "isotope": "63Cu", "quadrupole_coupling_size_MHz": 4.62, "highest_NQR_line_MHz": 2.31}, "Sb": {"Vzz_1e21_V_per_m2": -10.4, "asymmetry": 0.0, "isotope": "121Sb", "quadrupole_coupling_size_MHz": 136, "highest_NQR_line_MHz": 40.9}}}, "ground_state": {"method": "r²SCAN", "program": "dft", "energy_above_hull_meV_per_atom": 44, "magnetic_order": "antiferromagnetic"}, "notes_on_the_results": {"notes": ["By Löwdin's projections, Cu's d orbitals hold 9.72 electrons, and dxy + dx²−y² − (dxz + dyz)/2 − dz² is +0.01, with z along the axis of Vzz. These counts move charge from anions to cations, so they compare only between sites with like neighbours, and to about 0.03 electron. A positive imbalance makes Vzz more positive, but uneven p orbitals, which aren't counted, often outweigh it.", "At V and Sb, a coarser mesh of k-points may change the gradient by up to a quarter, or by 0.04 × 10²¹ V/m² where it is small.", "The remaining notes are on the crystal's structure and ground state.", "Only some starts reach its moments, and DFT often gives such a metal moments that the real one lacks, so this one's may not be real."]}, "run_times": {"this_property": ["r²SCAN single point with electric field gradients, 2 runs (6 atoms, spin-polarised): 44 s (1,792 k-points) and 65 s (3,872 k-points) on 16 vCPUs (AMD EPYC).", "r²SCAN single point (6 atoms, 968 k-points, spin-polarised): 91 s on 4 vCPUs (AMD EPYC).", "Together these used 35 vCPU-minutes."]}}